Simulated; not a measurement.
{"formula": "NH4FePO4·H2O", "space_group": "Pc", "property": "shifts of the vibrations at Γ with pressure", "method": {"name": "harmonic modes at Γ, from force constants by displacements in r²SCAN+U+rVV10, in cells with 2% less and more volume, with the shape and atoms relaxed, in the same magnetic order", "program": "The DFT code, with our own scripts for the modes and their slopes", "known_error": "We haven't tested a magnet's slopes against measurement, but in 14 insulators without moments, half of 62 measured slopes, all under 10 cm⁻¹ per GPa, were met within 0.4."}, "notes": ["A Grüneisen parameter is −d ln ν/d ln V, and a slope is that times the frequency over the bulk modulus, both at zero pressure and 0 K.", "In our tests, two codes' Grüneisen parameters differed by up to 0.15 for lines above 170 cm⁻¹, and mostly by up to 0.4 for those from 90 to 150, and none under 90 was compared. For a line near 90 cm⁻¹ that pressure softens fast, they were −5.9 and −4.4.", "Polar modes are taken at their transverse frequencies.", "The cell's angles change too, so the axes' changes needn't add up to the volume's.", "Wavevectors q are in the reciprocal axes of the conventional cell.", "The remaining notes are on the crystal's structure and ground state.", "In our tests on oxides, the gap in r²SCAN with a U missed measured ones by 0.5 eV on average, and was about as often too wide as too narrow.", "r²SCAN+U+rVV10 can choose the wrong magnetic order, or give one to a crystal that really has none.", "With a U, an order of the d orbitals can distort a crystal far more than it really does."], "caution": "Some of these results are doubtful; see the notes after them.", "values": {"highest_mode_slope_cm-1_per_GPa": 5.7, "highest_mode_gruneisen_parameter": 0.08, "least_gruneisen_parameter_of_modes_from_50_cm-1": null, "modes": [{"frequency_cm-1": 89, "symmetry": "A′", "allowed_in": "Raman and infrared", "gruneisen_parameter": 0.7, "slope_cm-1_per_GPa": 1.3, "kinetic_energy_and_motion": "O 68%, N 21%; turns PO₄ groups"}, {"frequency_cm-1": 98, "symmetry": "A″", "allowed_in": "Raman and infrared", "gruneisen_parameter": 0.2, "slope_cm-1_per_GPa": 0.3, "kinetic_energy_and_motion": "O 54%, P 21%; shifts PO₄ groups"}, {"frequency_cm-1": 117, "symmetry": "A′", "allowed_in": "Raman and infrared", "gruneisen_parameter": 1.2, "slope_cm-1_per_GPa": 2.7, "kinetic_energy_and_motion": "O 39%, N 35%"}, {"frequency_cm-1": 121, "symmetry": "A″", "allowed_in": "Raman and infrared", "gruneisen_parameter": -0.8, "slope_cm-1_per_GPa": -1.8, "kinetic_energy_and_motion": "O 46%, N 19%, P 17%"}, {"frequency_cm-1": 127, "symmetry": "A′", "allowed_in": "Raman and infrared", "gruneisen_parameter": -0.3, "slope_cm-1_per_GPa": -0.8, "kinetic_energy_and_motion": "O 46%, Fe 27%"}, {"frequency_cm-1": 138, "symmetry": "A″", "allowed_in": "Raman and infrared", "gruneisen_parameter": -0.2, "slope_cm-1_per_GPa": -0.5, "kinetic_energy_and_motion": "O 66%, Fe 20%"}, {"frequency_cm-1": 143, "symmetry": "A″", "allowed_in": "Raman and infrared", "gruneisen_parameter": 0.9, "slope_cm-1_per_GPa": 2.4, "kinetic_energy_and_motion": "O 57%, Fe 32%"}, {"frequency_cm-1": 153, "symmetry": "A′", "allowed_in": "Raman and infrared", "gruneisen_parameter": null, "slope_cm-1_per_GPa": null, "kinetic_energy_and_motion": "N 37%, O 32%, H 21%"}, {"frequency_cm-1": 172, "symmetry": "A′", "allowed_in": "Raman and infrared", "gruneisen_parameter": 1.25, "slope_cm-1_per_GPa": 4.1, "kinetic_energy_and_motion": "O 32%, Fe 28%, N 28%"}, {"frequency_cm-1": 175, "symmetry": "A″", "allowed_in": "Raman and infrared", "gruneisen_parameter": 1.19, "slope_cm-1_per_GPa": 4.0, "kinetic_energy_and_motion": "O 33%, N 29%, Fe 21%"}, {"frequency_cm-1": 181, "symmetry": "A′", "allowed_in": "Raman and infrared", "gruneisen_parameter": 0.46, "slope_cm-1_per_GPa": 1.6, "kinetic_energy_and_motion": "O 50%, Fe 42%"}, {"frequency_cm-1": 184, "symmetry": "A″", "allowed_in": "Raman and infrared", "gruneisen_parameter": null, "slope_cm-1_per_GPa": null, "kinetic_energy_and_motion": "O 65%, Fe 17%"}, {"frequency_cm-1": 188, "symmetry": "A″", "allowed_in": "Raman and infrared", "gruneisen_parameter": null, "slope_cm-1_per_GPa": null, "kinetic_energy_and_motion": "N 39%, H 25%, Fe 18%"}, {"frequency_cm-1": 198, "symmetry": "A′", "allowed_in": "Raman and infrared", "gruneisen_parameter": 2.08, "slope_cm-1_per_GPa": 7.9, "kinetic_energy_and_motion": "O 59%, N 28%"}, {"frequency_cm-1": 200, "symmetry": "A″", "allowed_in": "Raman and infrared", "gruneisen_parameter": null, "slope_cm-1_per_GPa": null, "kinetic_energy_and_motion": "O 73%"}, {"frequency_cm-1": 222, "symmetry": "A″", "allowed_in": "Raman and infrared", "gruneisen_parameter": 1.22, "slope_cm-1_per_GPa": 5.2, "kinetic_energy_and_motion": "N 53%, O 19%, H 16%; shifts NH₄ groups"}, {"frequency_cm-1": 224, "symmetry": "A′", "allowed_in": "Raman and infrared", "gruneisen_parameter": 0.67, "slope_cm-1_per_GPa": 2.9, "kinetic_energy_and_motion": "Fe 43%, O 37%"}, {"frequency_cm-1": 230, "symmetry": "A′", "allowed_in": "Raman and infrared", "gruneisen_parameter": 1.74, "slope_cm-1_per_GPa": 7.6, "kinetic_energy_and_motion": "O 50%, N 19%"}, {"frequency_cm-1": 237, "symmetry": "A″", "allowed_in": "Raman and infrared", "gruneisen_parameter": 1.14, "slope_cm-1_per_GPa": 5.1, "kinetic_energy_and_motion": "O 76%, H 15%; shifts H₂O groups"}, {"frequency_cm-1": 249, "symmetry": "A′", "allowed_in": "Raman and infrared", "gruneisen_parameter": 1.38, "slope_cm-1_per_GPa": 6.5, "kinetic_energy_and_motion": "O 64%"}, {"frequency_cm-1": 255, "symmetry": "A″", "allowed_in": "Raman and infrared", "gruneisen_parameter": 1.4, "slope_cm-1_per_GPa": 6.8, "kinetic_energy_and_motion": "O 70%"}, {"frequency_cm-1": 264, "symmetry": "A′", "allowed_in": "Raman and infrared", "gruneisen_parameter": 0.83, "slope_cm-1_per_GPa": 4.2, "kinetic_energy_and_motion": "O 66%, P 18%"}, {"frequency_cm-1": 278, "symmetry": "A′", "allowed_in": "Raman and infrared", "gruneisen_parameter": 1.33, "slope_cm-1_per_GPa": 7.0, "kinetic_energy_and_motion": "O 65%, Fe 19%; stretches Fe–O"}, {"frequency_cm-1": 283, "symmetry": "A″", "allowed_in": "Raman and infrared", "gruneisen_parameter": 1.93, "slope_cm-1_per_GPa": 10.4, "kinetic_energy_and_motion": "O 51%, Fe 29%"}, {"frequency_cm-1": 298, "symmetry": "A″", "allowed_in": "Raman and infrared", "gruneisen_parameter": 0.91, "slope_cm-1_per_GPa": 5.2, "kinetic_energy_and_motion": "O 72%, Fe 21%; stretches Fe–O"}, {"frequency_cm-1": 300, "symmetry": "A′", "allowed_in": "Raman and infrared", "gruneisen_parameter": 1.09, "slope_cm-1_per_GPa": 6.2, "kinetic_energy_and_motion": "O 68%, Fe 23%; stretches Fe–O"}, {"frequency_cm-1": 316, "symmetry": "A″", "allowed_in": "Raman and infrared", "gruneisen_parameter": 0.69, "slope_cm-1_per_GPa": 4.2, "kinetic_energy_and_motion": "Fe 57%, O 28%; stretches Fe–O"}, {"frequency_cm-1": 364, "symmetry": "A″", "allowed_in": "Raman and infrared", "gruneisen_parameter": null, "slope_cm-1_per_GPa": null, "kinetic_energy_and_motion": "H 73%, N 16%; turns NH₄ groups"}, {"frequency_cm-1": 412, "symmetry": "A′", "allowed_in": "Raman and infrared", "gruneisen_parameter": null, "slope_cm-1_per_GPa": null, "kinetic_energy_and_motion": "H 50%, O 43%"}, {"frequency_cm-1": 412, "symmetry": "A″", "allowed_in": "Raman and infrared", "gruneisen_parameter": 0.31, "slope_cm-1_per_GPa": 2.5, "kinetic_energy_and_motion": "O 81%; bends PO₄ groups"}, {"frequency_cm-1": 424, "symmetry": "A′", "allowed_in": "Raman and infrared", "gruneisen_parameter": null, "slope_cm-1_per_GPa": null, "kinetic_energy_and_motion": "O 53%, H 42%"}, {"frequency_cm-1": 433, "symmetry": "A″", "allowed_in": "Raman and infrared", "gruneisen_parameter": -0.43, "slope_cm-1_per_GPa": -3.6, "kinetic_energy_and_motion": "H 56%, O 39%"}, {"frequency_cm-1": 439, "symmetry": "A′", "allowed_in": "Raman and infrared", "gruneisen_parameter": -0.76, "slope_cm-1_per_GPa": -6.4, "kinetic_energy_and_motion": "H 78%, O 20%; turns NH₄ groups"}, {"frequency_cm-1": 460, "symmetry": "A′", "allowed_in": "Raman and infrared", "gruneisen_parameter": 0.1, "slope_cm-1_per_GPa": 0.8, "kinetic_energy_and_motion": "O 64%, H 29%; bends PO₄ groups"}, {"frequency_cm-1": 470, "symmetry": "A′", "allowed_in": "Raman and infrared", "gruneisen_parameter": -0.05, "slope_cm-1_per_GPa": -0.5, "kinetic_energy_and_motion": "H 54%, O 43%"}, {"frequency_cm-1": 472, "symmetry": "A″", "allowed_in": "Raman and infrared", "gruneisen_parameter": -0.34, "slope_cm-1_per_GPa": -3.0, "kinetic_energy_and_motion": "H 67%, O 29%; turns H₂O groups"}, {"frequency_cm-1": 487, "symmetry": "A″", "allowed_in": "Raman and infrared", "gruneisen_parameter": 0.03, "slope_cm-1_per_GPa": 0.3, "kinetic_energy_and_motion": "O 65%, H 33%; bends PO₄ groups"}, {"frequency_cm-1": 520, "symmetry": "A′", "allowed_in": "Raman and infrared", "gruneisen_parameter": -0.65, "slope_cm-1_per_GPa": -6.4, "kinetic_energy_and_motion": "H 97%; turns NH₄ groups"}, {"frequency_cm-1": 541, "symmetry": "A′", "allowed_in": "Raman and infrared", "gruneisen_parameter": 0.18, "slope_cm-1_per_GPa": 1.8, "kinetic_energy_and_motion": "O 76%, P 19%; bends PO₄ groups"}, {"frequency_cm-1": 545, "symmetry": "A″", "allowed_in": "Raman and infrared", "gruneisen_parameter": 0.09, "slope_cm-1_per_GPa": 1.0, "kinetic_energy_and_motion": "O 71%, P 23%; bends PO₄ groups"}, {"frequency_cm-1": 555, "symmetry": "A′", "allowed_in": "Raman and infrared", "gruneisen_parameter": 0.0, "slope_cm-1_per_GPa": 0.0, "kinetic_energy_and_motion": "O 66%, P 23%; bends PO₄ groups"}, {"frequency_cm-1": 562, "symmetry": "A″", "allowed_in": "Raman and infrared", "gruneisen_parameter": 0.0, "slope_cm-1_per_GPa": 0.0, "kinetic_energy_and_motion": "O 65%, P 21%; bends PO₄ groups"}, {"frequency_cm-1": 581, "symmetry": "A″", "allowed_in": "Raman and infrared", "gruneisen_parameter": -0.29, "slope_cm-1_per_GPa": -3.2, "kinetic_energy_and_motion": "H 90%; turns NH₄ groups"}, {"frequency_cm-1": 619, "symmetry": "A′", "allowed_in": "Raman and infrared", "gruneisen_parameter": 0.18, "slope_cm-1_per_GPa": 2.1, "kinetic_energy_and_motion": "O 69%, P 23%; bends PO₄ groups"}, {"frequency_cm-1": 640, "symmetry": "A″", "allowed_in": "Raman and infrared", "gruneisen_parameter": 0.18, "slope_cm-1_per_GPa": 2.1, "kinetic_energy_and_motion": "O 66%, P 22%; bends PO₄ groups"}, {"frequency_cm-1": 788, "symmetry": "A″", "allowed_in": "Raman and infrared", "gruneisen_parameter": -0.06, "slope_cm-1_per_GPa": -0.8, "kinetic_energy_and_motion": "H 93%; turns H₂O groups"}, {"frequency_cm-1": 798, "symmetry": "A′", "allowed_in": "Raman and infrared", "gruneisen_parameter": -0.03, "slope_cm-1_per_GPa": -0.5, "kinetic_energy_and_motion": "H 89%; turns H₂O groups"}, {"frequency_cm-1": 839, "symmetry": "A′", "allowed_in": "Raman and infrared", "gruneisen_parameter": 0.27, "slope_cm-1_per_GPa": 4.3, "kinetic_energy_and_motion": "H 97%; turns H₂O groups"}, {"frequency_cm-1": 845, "symmetry": "A″", "allowed_in": "Raman and infrared", "gruneisen_parameter": 0.24, "slope_cm-1_per_GPa": 3.9, "kinetic_energy_and_motion": "H 94%; turns H₂O groups"}, {"frequency_cm-1": 912, "symmetry": "A′", "allowed_in": "Raman and infrared", "gruneisen_parameter": 0.29, "slope_cm-1_per_GPa": 5.0, "kinetic_energy_and_motion": "O 70%, P 30%; stretches P–O"}, {"frequency_cm-1": 924, "symmetry": "A″", "allowed_in": "Raman and infrared", "gruneisen_parameter": 0.24, "slope_cm-1_per_GPa": 4.2, "kinetic_energy_and_motion": "O 84%; stretches P–O"}, {"frequency_cm-1": 945, "symmetry": "A′", "allowed_in": "Raman and infrared", "gruneisen_parameter": 0.18, "slope_cm-1_per_GPa": 3.2, "kinetic_energy_and_motion": "O 84%, P 15%; stretches P–O"}, {"frequency_cm-1": 960, "symmetry": "A″", "allowed_in": "Raman and infrared", "gruneisen_parameter": 0.19, "slope_cm-1_per_GPa": 3.5, "kinetic_energy_and_motion": "O 68%, P 28%; stretches P–O"}, {"frequency_cm-1": 1017, "symmetry": "A″", "allowed_in": "Raman and infrared", "gruneisen_parameter": 0.37, "slope_cm-1_per_GPa": 7.2, "kinetic_energy_and_motion": "O 57%, P 41%; stretches P–O antisymmetrically"}, {"frequency_cm-1": 1048, "symmetry": "A′", "allowed_in": "Raman and infrared", "gruneisen_parameter": 0.25, "slope_cm-1_per_GPa": 4.9, "kinetic_energy_and_motion": "O 60%, P 39%; stretches P–O antisymmetrically"}, {"frequency_cm-1": 1078, "symmetry": "A″", "allowed_in": "Raman and infrared", "gruneisen_parameter": 0.27, "slope_cm-1_per_GPa": 5.5, "kinetic_energy_and_motion": "O 58%, P 40%; stretches P–O antisymmetrically"}, {"frequency_cm-1": 1104, "symmetry": "A′", "allowed_in": "Raman and infrared", "gruneisen_parameter": 0.35, "slope_cm-1_per_GPa": 7.4, "kinetic_energy_and_motion": "O 54%, P 42%; stretches P–O antisymmetrically"}, {"frequency_cm-1": 1424, "symmetry": "A′", "allowed_in": "Raman and infrared", "gruneisen_parameter": null, "slope_cm-1_per_GPa": null, "kinetic_energy_and_motion": "H 89%; bends NH₄ groups"}, {"frequency_cm-1": 1470, "symmetry": "A″", "allowed_in": "Raman and infrared", "gruneisen_parameter": -0.13, "slope_cm-1_per_GPa": -3.8, "kinetic_energy_and_motion": "H 88%; bends NH₄ groups"}, {"frequency_cm-1": 1471, "symmetry": "A′", "allowed_in": "Raman and infrared", "gruneisen_parameter": -0.05, "slope_cm-1_per_GPa": -1.4, "kinetic_energy_and_motion": "H 88%; bends NH₄ groups"}, {"frequency_cm-1": 1472, "symmetry": "A″", "allowed_in": "Raman and infrared", "gruneisen_parameter": -0.18, "slope_cm-1_per_GPa": -5.0, "kinetic_energy_and_motion": "H 87%; bends NH₄ groups"}, {"frequency_cm-1": 1523, "symmetry": "A′", "allowed_in": "Raman and infrared", "gruneisen_parameter": 0.0, "slope_cm-1_per_GPa": -0.1, "kinetic_energy_and_motion": "H 87%; bends NH₄ groups"}, {"frequency_cm-1": 1565, "symmetry": "A″", "allowed_in": "Raman and infrared", "gruneisen_parameter": 0.09, "slope_cm-1_per_GPa": 2.5, "kinetic_energy_and_motion": "H 89%; bends NH₄ groups"}, {"frequency_cm-1": 1589, "symmetry": "A′", "allowed_in": "Raman and infrared", "gruneisen_parameter": -0.05, "slope_cm-1_per_GPa": -1.5, "kinetic_energy_and_motion": "H 93%; bends H₂O groups"}, {"frequency_cm-1": 1593, "symmetry": "A″", "allowed_in": "Raman and infrared", "gruneisen_parameter": -0.05, "slope_cm-1_per_GPa": -1.5, "kinetic_energy_and_motion": "H 92%; bends H₂O groups"}, {"frequency_cm-1": 1713, "symmetry": "A″", "allowed_in": "Raman and infrared", "gruneisen_parameter": 0.0, "slope_cm-1_per_GPa": 0.1, "kinetic_energy_and_motion": "H 100%; bends NH₄ groups"}, {"frequency_cm-1": 1723, "symmetry": "A″", "allowed_in": "Raman and infrared", "gruneisen_parameter": -0.03, "slope_cm-1_per_GPa": -1.0, "kinetic_energy_and_motion": "H 100%; bends NH₄ groups"}, {"frequency_cm-1": 1741, "symmetry": "A′", "allowed_in": "Raman and infrared", "gruneisen_parameter": -0.06, "slope_cm-1_per_GPa": -2.1, "kinetic_energy_and_motion": "H 99%; bends NH₄ groups"}, {"frequency_cm-1": 1802, "symmetry": "A′", "allowed_in": "Raman and infrared", "gruneisen_parameter": -0.03, "slope_cm-1_per_GPa": -1.1, "kinetic_energy_and_motion": "H 100%; bends NH₄ groups"}, {"frequency_cm-1": 2982, "symmetry": "A′", "allowed_in": "Raman and infrared", "gruneisen_parameter": null, "slope_cm-1_per_GPa": null, "kinetic_energy_and_motion": "H 91%; stretches N–H antisymmetrically"}, {"frequency_cm-1": 2987, "symmetry": "A″", "allowed_in": "Raman and infrared", "gruneisen_parameter": null, "slope_cm-1_per_GPa": null, "kinetic_energy_and_motion": "H 91%; stretches N–H antisymmetrically"}, {"frequency_cm-1": 3030, "symmetry": "A′", "allowed_in": "Raman and infrared", "gruneisen_parameter": null, "slope_cm-1_per_GPa": null, "kinetic_energy_and_motion": "H 91%; stretches N–H antisymmetrically"}, {"frequency_cm-1": 3057, "symmetry": "A″", "allowed_in": "Raman and infrared", "gruneisen_parameter": null, "slope_cm-1_per_GPa": null, "kinetic_energy_and_motion": "H 98%; stretches N–H"}, {"frequency_cm-1": 3105, "symmetry": "A′", "allowed_in": "Raman and infrared", "gruneisen_parameter": null, "slope_cm-1_per_GPa": null, "kinetic_energy_and_motion": "H 97%; stretches N–H"}, {"frequency_cm-1": 3132, "symmetry": "A″", "allowed_in": "Raman and infrared", "gruneisen_parameter": null, "slope_cm-1_per_GPa": null, "kinetic_energy_and_motion": "H 91%; stretches N–H antisymmetrically"}, {"frequency_cm-1": 3435, "symmetry": "A′", "allowed_in": "Raman and infrared", "gruneisen_parameter": -0.04, "slope_cm-1_per_GPa": -2.9, "kinetic_energy_and_motion": "H 95%; stretches O–H"}, {"frequency_cm-1": 3437, "symmetry": "A″", "allowed_in": "Raman and infrared", "gruneisen_parameter": -0.04, "slope_cm-1_per_GPa": -2.6, "kinetic_energy_and_motion": "H 95%; stretches O–H"}, {"frequency_cm-1": 3457, "symmetry": "A′", "allowed_in": "Raman and infrared", "gruneisen_parameter": 0.25, "slope_cm-1_per_GPa": 16.6, "kinetic_energy_and_motion": "H 94%; stretches N–H antisymmetrically"}, {"frequency_cm-1": 3461, "symmetry": "A″", "allowed_in": "Raman and infrared", "gruneisen_parameter": 0.24, "slope_cm-1_per_GPa": 15.5, "kinetic_energy_and_motion": "H 93%; stretches N–H antisymmetrically"}, {"frequency_cm-1": 3543, "symmetry": "A′", "allowed_in": "Raman and infrared", "gruneisen_parameter": 0.08, "slope_cm-1_per_GPa": 5.6, "kinetic_energy_and_motion": "H 94%; stretches O–H"}, {"frequency_cm-1": 3545, "symmetry": "A″", "allowed_in": "Raman and infrared", "gruneisen_parameter": 0.08, "slope_cm-1_per_GPa": 5.7, "kinetic_energy_and_motion": "H 94%; stretches O–H"}], "bulk_modulus_GPa": 52, "percent_change_of_axes_for_1_percent_of_volume": {"a": 0.34, "b": 0.53, "c": 0.13}}, "structure": {"cell": {"a": 4.783, "b": 8.753, "c": 7.186, "beta": 128.32}, "sites": [["N", "2a", 0, 0.0298, 0], ["H", "2a", 0.1129, 0.1113, 0.1294], ["H", "2a", 0.1993, 0.0323, 0.5151], ["H", "2a", 0.3421, 0.2915, 0.8522], ["H", "2a", 0.5227, 0.3069, 0.1232], ["H", "2a", 0.8352, 0.0808, 0.8338], ["H", "2a", 0.8423, 0.0421, 0.5157], ["Fe", "2a", 0.8782, 0.4777, 0.0147], ["P", "2a", 0.4434, 0.3018, 0.513], ["O", "2a", 0.1393, 0.3256, 0.5245], ["O", "2a", 0.3616, 0.3711, 0.2849], ["O", "2a", 0.5257, 0.1306, 0.5294], ["O", "2a", 0.5702, 0.2847, 0.0113], ["O", "2a", 0.7869, 0.3891, 0.7205]], "relaxed_in": "r²SCAN+U+rVV10 (U = 2.5 eV on Fe)", "starting_structure": "a calculated one from the Materials Project"}, "ground_state": {"method": "r²SCAN+U+rVV10", "program": "dft", "energy_above_hull_meV_per_atom": 0, "magnetic_order": "antiferromagnetic"}, "notes_on_the_results": {"notes": ["The lines at 153, 184, 188, 200, 364, 412, 424, 1424, 2982, 2987, 3030, 3057, 3105 and 3132 cm⁻¹ move too unevenly on the two sides to have a single slope. Squeezing and stretching give Grüneisen parameters of 7.93 and 3.77 at 153 cm⁻¹; 2.03 and 0.69 at 184 cm⁻¹; 3.64 and 0.77 at 188 cm⁻¹; 1.58 and 0.78 at 200 cm⁻¹; 0.71 and −1.84 at 364 cm⁻¹; 0.47 and −0.58 at 412 cm⁻¹; 0.43 and −0.37 at 424 cm⁻¹; −0.13 and −0.26 at 1424 cm⁻¹; 0.02 and −0.11 at 2982 cm⁻¹; 0.08 and −0.03 at 2987 cm⁻¹; 0.06 and 0.13 at 3030 cm⁻¹; 0.09 and 0.16 at 3057 cm⁻¹; 0.03 and 0.13 at 3105 cm⁻¹; 0.02 and 0.10 at 3132 cm⁻¹. Any other figure for such a line is the mean of the two sides', and counts as no value.", "Its harmonic spectrum, by frozen waves, leaves it unsettled whether any mode is imaginary. The lowest came out at 13i cm⁻¹ at q = (0, 1/2, 1/3).", "The remaining notes are on the crystal's structure and ground state.", "The crystal's relaxation began in space group Pmn2_1 with 28 atoms in the primitive cell, and didn't keep that symmetry.", "The lowest calculated mixture of competing phases rests on the fitted energy of Fe, with which that metal's compounds are usually off by 0.1 eV for each of its atoms, and seldom by over 0.3. Alloys and other metal-rich compounds of Fe are left out in r²SCAN+U+rVV10, and one of them might lower the mixture."]}, "run_times": {"this_property": ["r²SCAN+U+rVV10 relaxation in a fixed cell, 9 runs (56 atoms, 90 k-points, spin-polarised): from 1.7 min (2 steps) to 7.3 min (7 steps) on 16 vCPUs (AMD EPYC), summing to 31 min.", "r²SCAN+U+rVV10 finite-difference Γ-point phonons with their ground state, 3 runs (56 atoms, 24 k-points, spin-polarised): 52 to 92 min each on 16 vCPUs (Intel Xeon), summing to 3.7 h.", "Together these used 67 vCPU-hours."]}}